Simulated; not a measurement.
{"formula": "Cs2TlFeO4", "space_group": "I-4", "property": "magnetic ordering temperature, exchange couplings and magnons", "method": {"name": "r²SCAN+U (U = 2.5 eV on Fe) fit to collinear orders' energies, with a classical Monte Carlo", "program": "The DFT code and UppASD 6.0.2", "known_error": "On oxides and fluorides with a U it was mostly too low, and came within a quarter of the measured ordering temperature for 7 of 9 in our first test but only 1 of 11 in a second, where it gave 0.1 to 2 times the measured one, and it was far too high for a ferromagnetic iodide."}, "notes": ["The couplings are from the energies of collinear orders, with the relaxed crystal held. 14 runs were made, in cells of up to 32 atoms. The k-meshes have 16 to 36 points.", "The magnons are from linear spin-wave theory without anisotropy.", "The Curie–Weiss temperature is much rougher than an ordering temperature, and can have the wrong sign where couplings compete.", "A coupling's neighbours are the number of such pairs that an atom of its first site has, on average.", "With the same couplings, quantum spins S would have mean-field and Curie–Weiss temperatures (S + 1)/S times as large as these classical ones.", "With a U the couplings and magnons may still be too strong. Classical spins order too low, which can hide that in the temperature.", "The values leave out spin–orbit coupling.", "The remaining notes are on the crystal's structure and ground state.", "In our tests on oxides, the gap in r²SCAN with a U missed measured ones by 0.5 eV on average, and was about as often too wide as too narrow.", "r²SCAN+U can choose the wrong magnetic order, or give one to a crystal that really has none."], "structure": {"cell": {"a": 6.295, "c": 8.206}, "sites": [["Cs", "2a", 0, 0, 0], ["Cs", "2c", 0, 0.5, 0.25], ["Tl", "2b", 0, 0, 0.5], ["Fe", "2d", 0, 0.5, 0.75], ["O", "8g", 0.117, 0.2736, 0.6299]], "relaxed_in": "r²SCAN+U (U = 2.5 eV on Fe)", "starting_structure": "a calculated one from the Alexandria database"}, "values": {"neel_temperature_K": 46, "mean_field_temperature_K": 68, "curie_weiss_temperature_K": -124, "model_keeps_the_order": true, "magnon_bandwidth_meV": 9.9, "fastest_magnon_speed_km_per_s": 6.2, "slowest_magnon_speed_km_per_s": 3.0, "mean_spins_with_what_they_induce_μB": {"Fe": 5.0}, "chief_couplings": [{"pair": "Fe–Fe", "distance_Å": 6.05, "neighbours": 8, "spins": "opposed", "J_meV": -3.1}, {"pair": "Fe–Fe", "distance_Å": 6.29, "neighbours": 4, "spins": "parallel", "J_meV": -1.77}, {"pair": "Fe–Fe", "distance_Å": 8.9, "neighbours": 4, "spins": "parallel", "J_meV": -0.05}]}, "ground_state": {"method": "r²SCAN+U", "program": "dft", "energy_above_hull_meV_per_atom": 35, "magnetic_order": "antiferromagnetic"}, "notes_on_the_results": {"notes": ["They are fitted to E = −Σ J e·e over pairs of unit vectors, so a positive J favours parallel spins. There are 4 couplings, out to 8.9 Å, which take in those of longer bonds. Of the couplings, 1 is too small to tell from none, and taken as none. The fit misses the energies by 0.08 meV per spin, where those energies span 25 meV per spin.", "All of one atom's couplings add up to: Fe +17.5 meV. In such a sum each counts as positive where it favours this order. In the model, parallel spins lie 25 meV per spin above this order, with the structure held.", "In the model this order is stable against every small turn, so no spiral, canting or other order lies lower."]}, "run_times": {"this_property": ["r²SCAN+U single point, 8 runs (spin-polarised): from 24 s (16 atoms, 36 k-points) to 67 s (32 atoms, 16 k-points) on 4 vCPUs (Intel Xeon), summing to 6.1 min.", "r²SCAN+U single point, 6 runs (spin-polarised): from 15 s (16 atoms, 32 k-points) to 28 s (32 atoms, 18 k-points) on 16 vCPUs (Intel Xeon), summing to 2.1 min.", "UppASD, classical Heisenberg Monte Carlo temperature scan with the model's ground state and spin waves (2 spins and 16 couplings per cell, supercells of some thousands of spins): 18 s on 16 vCPUs (AMD EPYC).", "Together these used 62 vCPU-minutes."]}}